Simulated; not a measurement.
{"step": "[CH3][N]1[Si]2[N]([CH3])[C]12[CH3]* → cyclo[C(CH3)(NCH3)N(CH3)Si]*", "face": "Co(0001)", "about": "Part of a network of reactions for the thermal atomic layer deposition of Co on itself. The slab was cut from the crystal at rev-vdW-DF2's lattice (a = 2.478, c = 4.003 Å), and is 6.0 Å thick, with its lowest 50% of atoms held. It's a magnet in rev-vdW-DF2, with up to 1.7 μB on an atom, and the learned potentials that proposed its structures take no spin. In rev-vdW-DF2's tests of this slab with Cl, CO and an adatom, a finer k-mesh than the energies' moved an energy of adsorption by up to 0.02 eV (1.2%), a wider cell (where the site was the same) by 0.01 eV (0.7%), and more held layers by 0.02 eV (0.9%), where the percentages are of those energies' mean size. r²SCAN+rVV10 makes the clean slab a stronger magnet than rev-vdW-DF2 does (1.80 μB an atom against 1.67), and can stand apart on it: counted from CH₄ and H₂, it puts a C atom 0.67 eV higher, against at most 0.13 on the pure metals without spin.", "method": "Plane-wave PAW DFT in our DFT code. rev-vdW-DF2 made the structures and vibrations, from starts that learned potentials proposed, and r²SCAN+rVV10, optB88-vdW and RPBE are single points on those structures. optB88-vdW is close kin to rev-vdW-DF2, so their agreement shows little, and RPBE has no dispersion, so it binds large fragments too weakly. A star marks what is adsorbed. Each fragment is alone in its cell on a clean face, where a film that grows is crowded and rough. Energies are electronic, with no zero-point energy unless they say so. The slab is Co64, with its lowest 32 atoms held, in a cell of 0.85 nm² by 25 Å, with a dipole correction. Its k-mesh is 2×2 shifted for structures and 3×3 shifted for energies, which are extrapolated from a Gaussian smearing of 0.2 eV. Each energy had a search for lower electronic states. rev-vdW-DF2's also tested for a magnet, and the other methods have spin only where it found one. Wavenumbers are with the slab held still, so by the reduced mass the stretch of a bond to one of its atoms is too low, by up to about half where that atom is much the lighter. Reactants and products are each at their lowest found, and apart, from runs that aren't among those timed here. Atoms count as bonded within 1.22 times the sum of their covalent radii plus 0.1 Å, and hollows of different stacking aren't told apart.", "search": "The learned potential PET-MAD began 18 scans and 40 guesses with the bonds half made, and refined the lowest, which it also tried at 24 other places. Another learned potential climbed from 32 copies of the lowest tops. DFT tried 3 of the lowest paths, and a lower one may exist. Moves between sites and conformers are taken to be faster than the step. One calculator jumped between all these structures, which is the likely cause of any warning on its trajectory's energy.", "known_errors": ["Against 15 barriers of small molecules on Ru, Rh, Ir and NiAl, derived from measurements (three are those of functionals that match molecular beams, one of them RPBE), the mean absolute error was 0.41 eV (46% of the mean size) in rev-vdW-DF2, 0.50 (55%) in r²SCAN+rVV10, 0.35 (39%) in optB88-vdW and 0.16 (18%) in RPBE. On average rev-vdW-DF2 put the 7 from the gas 0.56 eV (77%) too low, the 5 splittings on the surface 0.29 eV (31%) too low and the 3 recombinations 0.28 eV (22%) too high. In rev-vdW-DF2, 29 differences between them of over 0.2 eV (0.87 on average) were 58% off, and 86% had the right sign. So rev-vdW-DF2 missed our pass mark (0.2 eV and 25%, with differences under 50% off and 85% right in sign). RPBE met it. Trends between faces are barely tested. No measured case had a halogen, a precursor or a large ligand, or was on Mo or a silicide.", "A random 162 steps were searched again on PET-MAD alone, about three times as hard and from another seed. In rev-vdW-DF2 its top was over 0.1 eV lower (about 14% of a typical barrier) in 24, and that much higher in 11. Only 10 of the lower ones were converged saddles that lead to the products, and those were at most 0.5 eV lower.", "As a test of the program alone, VASP made r²SCAN+rVV10 single points on the same structures for 1099 steps of smaller fragments without spin. Its barriers differed from our DFT code's by a mean 0.004 eV (0.6% of their mean size), and by at most 0.03."], "outcome": "The top is a saddle that was converged on DFT's forces, with a negative curvature along its mode. DFT relaxations from its two sides gave the structures before and after it. Those could stop at 0.05 eV/Å, so either may be a shelf and no true minimum.", "top_above_the_reactants_eV": {"rev-vdW-DF2": 0.53, "r²SCAN+rVV10": 0.55, "optB88-vdW": 0.52, "RPBE": 0.69, "range": "0.17 eV, 30% of their mean size (0.03 eV without RPBE)"}, "reaction_energy_eV": {"rev-vdW-DF2": 0.75, "r²SCAN+rVV10": 0.94, "optB88-vdW": 0.82, "RPBE": 1.65, "range": "0.90 eV, 87% of their mean size (0.19 eV without RPBE)", "signs": "agree"}, "rates": {"about": "By transition-state theory, at kT/h over the highest in free energy of the top and the two sides, with no tunnelling, diffusion or count of equivalent paths. Where two fragments meet, a constant is per site, and is to be multiplied by both coverages. The adsorbate's atoms vibrate harmonically on a rigid slab, with imaginary modes and those under 50 cm⁻¹ raised to that, which understates the entropy of what is loosely bound.", "forward": {"rev-vdW-DF2_zero_point_change_to_the_top_eV": 0.0, "rev-vdW-DF2_prefactor_over_the_top_at_300_°C_per_s": "2.4e+11", "log10_rate_constant_per_s": {"r²SCAN+rVV10": [0.6, 2.3, 3.5], "optB88-vdW": [1.9, 3.4, 4.4], "RPBE": [-6.9, -3.9, -1.8], "range_without_RPBE": [2.1, 1.7, 1.4]}}, "backward": "In every method its free energy only falls, so it's at the theory's ceiling of kT/h, about 1e13 per s."}, "in_rev-vdW-DF2": {"apart": {"[CH3][N]1[Si]2[N]([CH3])[C]12[CH3]*": "Si to 4 Co", "cyclo[C(CH3)(NCH3)N(CH3)Si]*": "N to 2 Co; C to 1 Co; Si to 3 Co"}, "along_the_path": {"before": {"eV_against_the_top_on_the_structures_mesh": -0.52, "parting_N5–Si6_Å": 1.87, "bonded": "Si to 4 Co"}, "top": {"eV_against_the_top_on_the_structures_mesh": 0.0, "parting_N5–Si6_Å": 2.53, "bonded": "Si to 4 Co"}, "after": {"eV_against_the_top_on_the_structures_mesh": -0.24, "parting_N5–Si6_Å": 2.87, "bonded": "N to 1 Co; Si to 4 Co"}}, "at_the_top": {"bonds_to_the_slab_Å": {"Si6–Co(s)": [2.15, 2.15, 2.44, 2.72]}, "own_bonds_Å": {"C1–N5": 1.45, "Si6–N7": 1.76, "N7–C8": 1.46, "N5–C12": 1.3, "N7–C12": 1.38, "C12–C13": 1.5}, "bader_charge_e": 0.42, "bader_charges_e": {"C1": 0.35, "N5": -1.17, "Si6": 1.14, "N7": -1.46, "C8": 0.35, "C12": 1.04, "C13": 0.02}, "work_function_eV": {"clean": 5.21, "with_it": 3.3}, "d_band_centre_of_the_bonded_atoms_when_clean_eV": -1.39, "moment_of_the_cell_μB": {"clean": 106.89, "with_it": 105.39}, "largest_move_of_a_slab_atom_Å": 0.16, "structure_Å": "C1 0.00 0.00 3.15; H2 0.73 0.56 2.55; H3 0.09 -1.06 2.85; H4 0.30 0.10 4.21; N5 -1.33 0.50 2.87; Si6 -3.23 1.58 1.60; N7 -3.37 1.31 3.33; C8 -4.61 1.41 4.09; H9 -4.47 1.94 5.04; H10 -5.05 0.41 4.28; H11 -5.33 1.98 3.49; C12 -2.23 0.68 3.78; C13 -2.17 0.27 5.23; H14 -1.23 -0.23 5.47; H15 -2.29 1.14 5.89; H16 -2.99 -0.42 5.45; Co(s) -2.70 2.88 -0.03; Co(s) -1.52 0.60 0.16; Co(s) -5.17 2.71 0.07; Co(s) -4.08 0.49 -0.06"}}, "notes": ["Past the top further bonds part, to give SiN(C(CH3)(NCH3))(CH3)*, so the path doesn't end at the equation's products, and any backward rate follows only from detailed balance.", "In rev-vdW-DF2, r²SCAN+rVV10, optB88-vdW, RPBE the top lies below the reactants or the products, so the barrier is only the rise to the higher of those."], "run_times": ["a search for a fragment's poses with the learned potential PET-MAD (80 atoms): 582 s on 16 vCPUs (Intel Xeon).", "a search for a step's saddles with the learned potential PET-MAD (80 atoms): 2,706 s on 16 vCPUs (AMD EPYC).", "rev-vdW-DF2 search for a saddle and its ends in our DFT code, with the learned potential PET-MAD choosing the steps, 2 runs (80 atoms): 414 to 1,813 s each on 16 vCPUs (AMD EPYC).", "rev-vdW-DF2 relaxation of a slab in our DFT code (64 atoms): 82 s on 16 vCPUs (Intel Xeon).", "rev-vdW-DF2 single point on a slab in our DFT code, with a search for lower electronic states, 3 runs (64 to 80 atoms): 125 to 431 s each on 16 vCPUs (AMD EPYC, Intel Xeon).", "r²SCAN+rVV10 single point on a slab in our DFT code, with a search for lower electronic states, 2 runs (64 to 80 atoms): 301 to 345 s each on 16 vCPUs (AMD EPYC).", "optB88-vdW single point on a slab in our DFT code, with a search for lower electronic states, 2 runs (64 to 80 atoms): 136 to 201 s each on 16 vCPUs (AMD EPYC).", "RPBE single point on a slab in our DFT code, with a search for lower electronic states, 2 runs (64 to 80 atoms): 103 to 373 s each on 16 vCPUs (AMD EPYC, Intel Xeon).", "searches for saddles and their ends with a learned potential, and not DFT (80 atoms): 44 s on one shared H100.", "rev-vdW-DF2 force constants of an adsorbate by finite differences in our DFT code, 3 runs (80 atoms): 650 to 1,128 s each on 16 vCPUs (Intel Xeon)."]}